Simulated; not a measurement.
{"material": "amorphous Al₀.₉Ta₀.₁O₁.₆ on GaN", "family": "amorphous insulators on GaN and silicon carbide", "design": {"channel": "GaN", "host": "Al", "guest": "Ta", "share": 0.1, "nitrogen": 0}, "what": "band alignment of amorphous Al₀.₉Ta₀.₁O₁.₆ on GaN(0001)", "method": "The line-up is the mean of 10 stacks in r²SCAN, and the insulator's edges are the median of 6 vibrating cells in dielectric-dependent PBE0. All were quenched with the learned potential PET-MAD. The channel's edges are HSE06's, with spin–orbit coupling. The code is our DFT code, but for the channel's lattice and spin–orbit shift and the permittivity, which are VASP's. The interfaces are abrupt, with no interlayer. A stack has a gap if r²SCAN gives it over 0.3 eV at its one k-point. The others are averaged in, and the barriers are unsound if they are the majority. VASP is version 6.6.1, in our patched build r9 for the channel, and our patched build r10 for the permittivity. Stacks and cells of the glass are tested by their structures, with limits of our own, and those that fail are left out of the means. A stack fails if no chain of bonds leads through its insulator, if it holds a molecule of N₂, or if it partly crystallised. A cell of the glass fails for either of the last two reasons, and also counts as partly crystallised if neighbouring cations' bond-order vectors q₆ overlap by over 0.5 on average. One with a bond between two anions is also run in r²SCAN on 2×2×2 k-points, and fails unless it has a gap of at least 0.5 eV there. Any that fail several tests are counted under only one. The method's own check against measurements was made without these tests. In 4 of the 6 cells of the glass that count, the conduction edge passes over a different number of empty levels in the snapshot than at rest, so its shift with the vibrations is partly a change of level. PET-MAD gives forces in two ways, as the gradient of its energy and by a quicker direct prediction, which needn't agree with it. The glass alone was quenched with the gradient. The stacks, and the glasses in the method's own check against measurements, were quenched with the direct forces. On average, the middles of the stacks' films are 91% as dense as the glass. The optical permittivity is from r²SCAN in VASP.", "check_against_measurements": {"summary": "Barriers for holes were compared with 18 photoemission values from three groups, mostly of simple oxides on GaN. A change of insulator within one group's values was 0.63 eV off, against 1.03 eV for predicting no change, but among the metal oxides alone it was hardly better than predicting no change. Barriers for electrons failed the same check (1.6 eV off, no better than no change), and oxynitrides, the interface's own dipole and the other properties are unchecked.", "properties": {"barrier for holes": {"bar": "missed, with an error in a change of 0.63 eV, where 0.5 was allowed and predicting no change gives 1.03", "least_change_taken_as_resolved": "0.65 eV"}}, "failed": {"barrier for electrons": "an error in a change of 1.63 eV, against a bar of 0.50 and 1.60 for predicting no change"}}, "known_limit": "Against 12 measured cases on GaN and SiC, ten of this method's conduction edges were within about 0.8 eV, as often high as low. MgO's was about 3 eV too low, and that of an oxide of Al and Ti 1.5 eV too high. So a change in the barrier for electrons between insulators was no better than predicting none.", "caveats": ["By our own rule, a cell is partly crystallised if its cations' strongest Bragg peak is over half a perfect crystal's. Glassy ones have 0.15 to 0.4 of it, and some lie between.", "The hybrid's gaps of these glasses can miss those of real films by about 2 eV either way. Silica's is 9.9 eV against a measured 8.9 (Afanas'ev and Stesmans, 2000), and MgO's barriers on GaN are 2.3 eV for holes and 0.1 for electrons, against a measured 1.2 and 2.8 (Supardan and colleagues, 2019)."], "against_photoemission": "This very pair wasn't compared. In the check's Al₂O₃ on GaN, the insulator's conduction edge over the channel's valence edge is 0.13 eV above the median of 3 series of measurements (whose values span 0.8 eV), and the barrier for holes is within 0.1 eV of the median of 2 series of measurements (whose values span 0.8 eV). This design may miss by another amount.", "percent_of_stacks_with_a_gap": 100.0, "channel_gap_ev": 3.154, "values": {"electron_barrier_ev": 2.517, "hole_barrier_ev": 1.481, "insulator_gap_ev": 7.152, "density_g_cm3": 3.754, "optical_permittivity": 2.881}, "standard_errors_of_sampling": {"electron_barrier_ev": 0.091, "hole_barrier_ev": 0.111, "insulator_gap_ev": 0.056, "density_g_cm3": 0.049, "optical_permittivity": 0.034}, "tests_of_the_structures": {"stacks": {"calculated": 10, "passed": 10}, "cells_of_the_glass": {"calculated": 6, "passed": 6}}, "definitions": "The barrier for holes is the channel's valence edge less the insulator's, and that for electrons is the insulator's conduction edge less the channel's. By our own rule, the glass's valence edge passes over one filled level for every 20 anions, which in oxides usually puts it 0.2 to 0.7 eV under the highest, and with nitrogen can put it further. Its conduction edge passes over up to as many empty levels that are spread over fewer than ten atoms.", "run_times": ["r²SCAN and HSE06 on the channel's crystal in our DFT code (4 atoms): 11 s on 16 vCPUs (Intel Xeon).", "melt and quench of the insulator on the channel with PET-MAD, 10 runs (302 atoms): 1,329 to 1,986 s each on 16 vCPUs (AMD EPYC).", "r²SCAN relaxation of the stack in our DFT code, 10 runs (392 atoms): 284 to 686 s each on 16 vCPUs (AMD EPYC, Intel Xeon).", "melt, quench and vibrations of the glass with PET-MAD, on its energy's gradient, 6 runs (120 atoms): 2,343 to 4,882 s each on 4 vCPUs (AMD EPYC, Intel Xeon).", "r²SCAN relaxation of the glass in our DFT code, 6 runs (120 atoms): 90 to 386 s each on 16 vCPUs (AMD EPYC, Intel Xeon).", "levels of the glass in our DFT code, once with HSE06 and twice with dielectric-dependent PBE0, 6 runs (120 atoms): 142 to 368 s each on 16 vCPUs (AMD EPYC)."]}